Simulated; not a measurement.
{"formula": "Fe8Ge", "space_group": "I4/mmm", "property": "magnetic moments under pressure", "method": {"name": "r²SCAN, from cells of slightly less and more volume with the shape and atoms relaxed, at 0 K", "program": "dft", "known_error": "In our tests of r²SCAN on three strongly magnetic metals, the net moment's fall with pressure was within 12% of the measured one in two of them, but three times too small in YFe₂, and in 29 crystals whose d ln m/d ln V was 1 or more, another meta-GGA found no magnetic order in half, and typically differed by a factor of two in the rest."}, "notes": ["The remaining notes are on the crystal's structure and ground state.", "r²SCAN puts the magnetic metals Cr, Fe and Co too low in energy beside many of their compounds, so one that has been made can seem unstable, most of all where that element is among its competing phases.", "r²SCAN can give a metal moments that are too large, or that the real one lacks, and can choose the wrong order."], "caution": "Some of these results are doubtful; see the notes after them.", "values": {"log_moment_slope_with_log_volume": 0.7, "hydrostatic_bulk_modulus_GPa": 150}, "structure": {"cell": {"a": 7.402, "c": 3.977}, "sites": [["Fe", "8h", 0.3347, 0.3347, 0], ["Fe", "8i", 0.3325, 0, 0], ["Ge", "2a", 0, 0, 0]], "relaxed_in": "r²SCAN", "starting_structure": "a calculated one from the Alexandria database"}, "ground_state": {"method": "r²SCAN", "program": "dft", "energy_above_hull_meV_per_atom": 87, "magnetic_order": "ferromagnetic"}, "notes_on_the_results": {"notes": ["With 2% less and more volume (steps of 0.02 in ln V), and the shape and atoms relaxed, in the same magnetic order, the pressure changes by +3.09 and −2.92 GPa, which is a bulk modulus of 150 GPa. Each 1% of volume changes a by 0.32% and c by 0.36%.", "The integral of the spin density's size, which is 2.60 μB per atom, changes by −1.46% when squeezed and by +1.33% when stretched, so d ln m/d ln V is 0.70. The net moment changes by −0.306 and +0.269 μB per formula unit.", "In this method a strain lowers the structure's energy, so it is mechanically unstable, and these results are for it with its symmetry kept."]}, "run_times": {"this_property": ["r²SCAN relaxation in a fixed cell, 7 runs (9 atoms, 1,029 k-points, spin-polarised): from 14 s (1 step) to 21 s (3 steps) on 16 vCPUs (AMD EPYC), summing to 2.2 min."]}}